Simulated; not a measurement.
{"formula": "RhIr", "space_group": "P4/mmm", "property": "orbital make-up of the electronic states", "method": {"name": "r²SCAN, with Löwdin's projections of the states", "program": "our DFT code", "known_error": "In our tests on 61 crystals, our DFT code and VASP agreed within 0.05 eV on a centre and 1 point on a share nine times in ten, but another choice of orbitals often changes a share by 10 to 60% of itself, and typically moves a centre by 0.1 eV, or by 0.3 for an early metal's d and 0.7 for a metal's p."}, "notes": ["Our DFT code projects the states on free atoms' orbitals, made orthogonal by Löwdin's method, and our own script averages over energy, so counts and shares are approximate.", "A shell's centre is the mean energy of the middle 80% of its filled states, over all its element's atoms, and its marks are the means around their 10% and 90% points. Its count includes its share of the bonds, so a formally empty shell has one too.", "Energies are from the Fermi level, and states are counted down to −12 eV. A shell may have gaps between its marks, so its centre is a mean and needn't be a level. Weight in a distant band can pull a mark far out, and the centre too.", "Densities of states are of both spins, and are converged to about 5%, except beside narrow peaks and in dips. Those at the Fermi level are averaged over about 0.1 eV, so beside a steep edge they take in its tail.", "The rest of the states lies in shells that aren't named, such as most elements' outer s, or in no orbital, as between the atoms. Most metals' empty p shells aren't projected on, so their neighbours' counts and shares take in part of that weight.", "These states are calculated without spin–orbit coupling, which would split Ir 5d."], "caution": "The crystal's structure or ground state is in some doubt; see the notes after the results.", "structure": {"cell": {"a": 2.699, "c": 3.829}, "sites": [["Rh", "1a", 0, 0, 0], ["Ir", "1d", 0.5, 0.5, 0.5]], "relaxed_in": "r²SCAN", "starting_structure": "a calculated one from the Alexandria database"}, "values": {"filled_shells": {"Rh 4d": {"electrons_per_atom": 8.1, "centre_eV": -3.43, "lower_mark_eV": -6.2, "upper_mark_eV": -0.9}, "Ir 5d": {"electrons_per_atom": 7.8, "centre_eV": -3.7, "lower_mark_eV": -6.3, "upper_mark_eV": -0.8}}, "states_at_the_fermi_level_per_eV_per_atom": 1.06, "mean_states_per_eV_per_atom_in_ranges_from_the_fermi_level": {"−1.5 to 0 eV": 1.04, "−0.3 to 0 eV": 1.0, "0 to 0.3 eV": 1.21, "0 to 1.5 eV": 1.07}, "shares_at_the_fermi_level_percent": {"Rh 4d": 48, "Ir 5d": 47, "the rest": 4}, "states_at_the_fermi_level_per_eV_per_atom_of_its_element": {"Rh 4d": 1.02, "Ir 5d": 1.01}}, "ground_state": {"method": "r²SCAN", "program": "our DFT code", "energy_above_hull_meV_per_atom": 14, "magnetic_order": "none"}, "notes_on_the_results": {"notes": ["Within 1.5 eV of the Fermi level the density of states, per eV and atom and averaged over about 0.1 eV, is highest (1.50) at +0.55 eV. Within 1.5 eV of the Fermi level it is lowest (0.32) at the upper end of that range.", "The remaining notes are on the crystal's structure and ground state.", "Another structure of this formula, one from the Materials Project in space group R-3m, lies 11 meV per atom below the crystal."]}, "run_times": {"this_property": ["Our DFT code, r²SCAN single point with density of states (2 atoms, 1,521 k-points, 9,792-point k-mesh for the density of states): 10 s on 4 vCPUs (Intel Xeon)."]}}